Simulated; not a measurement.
{"formula": "TlHgNbBr6", "space_group": "P-31c", "property": "orbital make-up of the electronic states", "method": {"name": "r²SCAN+rVV10, with Löwdin's projections of the states", "program": "our DFT code", "known_error": "In our tests on 61 crystals, our DFT code and VASP agreed within 0.05 eV on a centre and 1 point on a share nine times in ten, but another choice of orbitals often changes a share by 10 to 60% of itself, and typically moves a centre by 0.1 eV, or by 0.3 for an early metal's d and 0.7 for a metal's p."}, "notes": ["Our DFT code projects the states on free atoms' orbitals, made orthogonal by Löwdin's method, and our own script averages over energy, so counts and shares are approximate.", "A shell's centre is the mean energy of the middle 80% of its filled states, over all its element's atoms, and its marks are the means around their 10% and 90% points. Its count includes its share of the bonds, so a formally empty shell has one too.", "Energies are from the valence-band top, and states are counted down to −17 eV. A shell may have gaps between its marks, so its centre is a mean and needn't be a level. Weight in a distant band can pull a mark far out, and the centre too.", "The shares of the highest filled and the lowest empty state are means over any states that are degenerate with them. Those within 0.3 eV can differ, since a flatter band nearby can outweigh that state.", "These states are calculated without spin–orbit coupling, which would split Br 4p, Hg 5d and Tl 6p."], "caution": "Some of these results are doubtful; see the notes after them.", "values": {"filled_shells": {"Tl 6s": {"electrons_per_atom": 1.9, "centre_eV": -4.76, "lower_mark_eV": -6.0, "upper_mark_eV": -1.7}, "Tl 6p": {"electrons_per_atom": 0.8, "centre_eV": null, "lower_mark_eV": null, "upper_mark_eV": -2.2}, "Hg 5d": {"electrons_per_atom": 10.0, "centre_eV": -5.14, "lower_mark_eV": -5.4, "upper_mark_eV": -4.6}, "Nb 4d": {"electrons_per_atom": 3.7, "centre_eV": null, "lower_mark_eV": null, "upper_mark_eV": -1.9}, "Br 4p": {"electrons_per_atom": 5.3, "centre_eV": -3.23, "lower_mark_eV": -5.0, "upper_mark_eV": -1.9}}, "shares_within_0.3_eV_of_the_valence_band_top_percent": {"Br 4p": 32, "Nb 4d": 7, "Tl 6p": 2, "the rest": 59}, "shares_within_0.3_eV_of_the_conduction_band_bottom_percent": {"Nb 4d": 68, "Br 4p": 25, "Tl 6p": 3, "the rest": 4}, "shares_of_the_highest_filled_state_percent": {"Br 4p": 35, "Tl 6p": 3, "the rest": 62}, "shares_of_the_lowest_empty_state_percent": {"Nb 4d": 71, "Br 4p": 23, "Tl 6p": 1, "the rest": 5}}, "structure": {"cell": {"a": 7.848, "c": 11.801}, "sites": [["Tl", "2c", "1/3", "2/3", 0.25], ["Hg", "2b", 0, 0, 0], ["Nb", "2d", "2/3", "1/3", 0.25], ["Br", "12i", 0.0663, 0.407, 0.6251]], "relaxed_in": "r²SCAN+rVV10", "starting_structure": "a calculated one from the Alexandria database"}, "ground_state": {"method": "r²SCAN+rVV10", "program": "our DFT code", "energy_above_hull_meV_per_atom": 113, "magnetic_order": "none"}, "notes_on_the_results": {"notes": ["Part of Tl 6p lies far down, among the s bands, which pull its lower mark down to −15.5 eV, and can pull its centre too, which comes out at −5.80 eV, so neither is given as a value.", "Part of Nb 4d lies far down, among the s bands, which pull its lower mark down to −10.1 eV, and can pull its centre too, which comes out at −4.32 eV, so neither is given as a value.", "The rest of the states lies in shells that aren't named, such as most elements' outer s, or in no orbital, as between the atoms. At the valence-band top it is so large that the named shells are a poor description. Most metals' empty p shells aren't projected on, so their neighbours' counts and shares take in part of that weight.", "The remaining notes are on the crystal's structure and ground state.", "In r²SCAN+rVV10, a gap as narrow as this crystal's is often half the real one, or less."]}, "run_times": {"this_property": ["Our DFT code, r²SCAN+rVV10 single point with density of states (18 atoms, 75 k-points, 320-point k-mesh for the density of states): 39 s on 16 vCPUs (Intel Xeon)."]}}